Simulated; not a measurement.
{"formula": "NiGa2Cl8", "space_group": "C2/c", "property": "refractive index and optical absorption", "method": {"name": "r²SCAN+U+rVV10 by independent particles, moved to HSE06's gap, without excitons, local fields, phonons or spin–orbit coupling", "program": "dft", "known_error": "We have no test on magnets, and in our tests on 54 other crystals with direct gaps over 1.2 eV, it missed the refractive index measured below the gap by 3% on average."}, "notes": ["In a magnet one shift for all transitions is crude, and those within an ion's own shell, which colour many such crystals, are missing. Local fields would lower the index and the absorption most for light polarised perpendicular to its chains.", "The onsets share the error of HSE06's gap. In our tests on 44 magnetic insulators of 3d metals, HSE06 missed the measured gap, mostly an edge of absorption, by 0.7 eV on average, and was usually too wide.", "Coordinates of k are in the reciprocal axes of the conventional cell.", "The remaining notes are on the crystal's structure and ground state.", "In our tests on five chlorides and bromides, the gap in r²SCAN with a U was up to 1.5 eV too narrow.", "r²SCAN+U+rVV10 can choose the wrong magnetic order, or give one to a crystal that really has none."], "caution": "The crystal's structure or ground state is in some doubt; see the notes after the results.", "values": {"refractive_index_at_long_wavelengths": 1.78, "electronic_permittivity": 3.17, "refractive_index_at_589_nm": 1.81, "refractive_index_at_589_nm_by_polarisation": {"perpendicular to the bc plane": 1.78, "along b": 1.81, "along c": 1.83}, "birefringence_at_long_wavelengths": 0.043, "birefringence_at_589_nm": 0.047, "abbe_number": 37, "onset_of_direct_absorption_at_1_per_μm_eV": 4.48, "onset_above_band_gap_eV": 0.09, "onset_of_direct_absorption_at_10_per_μm_eV": 4.65, "direct_absorption_at_589_nm_per_μm": 0, "efficiency_of_an_ideal_solar_cell_0.5_μm_thick_by_direct_absorption_percent": 0.0}, "structure": {"cell": {"a": 16.853, "b": 7.423, "c": 11.56, "beta": 131.81}, "sites": [["Ni", "4e", 0, -0.0078, 0.25], ["Ga", "8f", 0.0881, 0.2533, 0.5358], ["Cl", "8f", 0.0735, 0.223, 0.1963], ["Cl", "8f", 0.0866, 0.248, 0.725], ["Cl", "8f", 0.1557, 0.0057, 0.5227], ["Cl", "8f", 0.1654, 0.4938, 0.5565]], "relaxed_in": "r²SCAN+U+rVV10 (U = 2.4 eV on Ni)", "starting_structure": "a calculated one from the Materials Project"}, "ground_state": {"method": "r²SCAN+U+rVV10", "program": "dft", "energy_above_hull_meV_per_atom": 0, "magnetic_order": "antiferromagnetic", "kind_of_order_is_decided_in_this_method": false}, "notes_on_the_results": {"notes": ["Every transition is moved up by 1.10 eV, which makes the least direct gap 4.44 eV, as in HSE06. The band gap in HSE06 is 4.40 eV, and without phonons nothing is absorbed between the two.", "The transition across r²SCAN+U+rVV10's least direct gap, at the zone-boundary point k = (0.5, 0.5, 0), is forbidden or nearly so: its Kane energy 2|p|²/m is under 0.01 eV. No transition at that point up to 3.0 eV higher has a mean Kane energy of 1 eV.", "The polarisations' onsets lie close together: their spread, from where one reaches 1 per μm to where all do, is 0.07 eV.", "Up to 11 eV, the mean ε₂, smoothed, has a peak of 0.78 at 4.7 eV.", "The remaining notes are on the crystal's structure and ground state.", "The magnetic order is undecided, since the lowest states are too close to rank with confidence."]}, "run_times": {"this_property": ["HSE06 single point with band energies (22 atoms, 16 k-points, bands at 4 k-points, spin-polarised): 2.5 min on 16 vCPUs (AMD EPYC).", "r²SCAN+U+rVV10 single point with independent-particle optics, 2 runs (22 atoms, 75 k-points, spin-polarised): 2.6 min (1 k-point for the optics, 54 empty bands) and 25 min (109 empty bands) on 16 vCPUs (AMD EPYC).", "Together these used 8.2 vCPU-hours."]}}